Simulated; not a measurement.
{"formula": "Ca12Al14O33", "space_group": "I-4", "property": "elastic stiffness", "method": {"name": "r²SCAN, from the stresses under strains of about 1% with the atoms relaxed, at 0 K", "program": "dft", "known_error": "In our tests of r²SCAN on semiconductors and insulators without moments, the bulk modulus was typically 6% from the measured one (167 crystals), and the shear modulus 4%, mostly too high (57)."}, "notes": ["The constants are the independent ones, in Voigt's notation, with x along a and y in the plane of a and b.", "The first three moduli are a polycrystal's, as Hill's means of Reuss's and Voigt's bounds, and they give the sound speeds and the Debye temperature. The hydrostatic bulk modulus is a single crystal's, in the limit of zero pressure. The minimum conductivity is Cahill's estimate of what vibrations alone would carry in the same solid fully disordered, at high temperature, and isn't the crystal's.", "An elastically stable crystal can still have unstable vibrations.", "The remaining notes are on the crystal's structure and ground state.", "The gap in r²SCAN is typically 20 to 30% too narrow, by our tests."], "values": {"bulk_modulus_GPa": 105, "shear_modulus_GPa": 53.8, "young_modulus_GPa": 138, "poisson_ratio": 0.28, "elastically_stable": true, "elastic_constants_GPa": {"C11": 184, "C12": 63.6, "C13": 67.6, "C33": 184, "C44": 50.4, "C66": 51.5, "C16": -2.4}, "density_g_per_cm3": 2.69, "hydrostatic_bulk_modulus_GPa": 105, "bulk_modulus_bounds_GPa": [105, 105], "shear_modulus_bounds_GPa": [53.6, 53.9], "universal_anisotropy_index": 0.03, "bulk_over_shear_modulus": 1.96, "young_moduli_along_x_y_z_GPa": [149, 149, 147], "linear_compressibilities_along_x_y_z_per_TPa": [3.2, 3.2, 3.09], "longitudinal_sound_speed_km_per_s": 8.12, "transverse_sound_speed_km_per_s": 4.48, "mean_sound_speed_km_per_s": 4.99, "debye_temperature_K": 608, "minimum_lattice_thermal_conductivity_W_per_m_K": 1.6}, "measured": ["Measured on Ca12Al14O33 (I-43d): Debye temperature 604 K (calorimetric, electride C12A7:e-, most free O2- ions replaced by electrons, heat capacity).", "Measured on Ca12Al14O33 (cubic, I-43d): density 2.69 g/cm³ (may contain some hydroxyl).", "Measured on Ca12Al14O33 (I-43d): density 2680 kg/m³ (X-ray).", "Measured on Ca12Al14O33 (I-43d): density 2.69 g/cm³."], "structure": {"cell": {"a": 12.002, "c": 11.903}, "sites": [["Ca", "4e", 0, 0, 0.3213], ["Ca", "4f", 0, 0.5, 0.5144], ["Ca", "8g", 0.1113, 0.2468, 0.1227], ["Ca", "8g", 0.1353, 0.7543, 0.6232], ["Al", "2a", 0, 0, 0], ["Al", "2c", 0, 0.5, 0.25], ["Al", "8g", 0.0165, 0.7691, 0.8566], ["Al", "8g", 0.0182, 0.7304, 0.3925], ["Al", "8g", 0.1259, 0.2504, 0.6256], ["O", "2b", 0, 0, 0.5], ["O", "8g", 0.0353, 0.192, 0.7232], ["O", "8g", 0.0373, 0.308, 0.5249], ["O", "8g", 0.058, 0.5972, 0.3411], ["O", "8g", 0.0593, 0.8932, 0.9207], ["O", "8g", 0.0675, 0.3181, 0.9364], ["O", "8g", 0.0691, 0.1938, 0.3068], ["O", "8g", 0.1473, 0.7114, 0.816], ["O", "8g", 0.1534, 0.7797, 0.4273]], "relaxed_in": "r²SCAN", "starting_structure": "a calculated one from the Materials Project"}, "ground_state": {"method": "r²SCAN", "program": "dft", "energy_above_hull_meV_per_atom": 17, "magnetic_order": "none"}, "notes_on_the_results": {"notes": ["The remaining notes are on the crystal's structure and ground state.", "The crystal's relaxation began in space group P1 with 59 atoms in the primitive cell, and ended within 0.03 Å of the higher symmetry of space group I-4."]}, "run_times": {"this_property": ["r²SCAN relaxation in a fixed cell for the elastic constants, 11 runs (59 atoms, 3×3×3 k-mesh): from 82 s to 3.4 min (both of those: 6 steps) on 16 vCPUs, summing to 21 min.", "r²SCAN relaxation in a fixed cell for the elastic constants, 2 runs (59 atoms, 3×3×3 k-mesh): 7 s (6 steps) and 8 s (7 steps) on one H100 GPU.", "Together these used 5.7 vCPU-hours and 15 s of an H100."]}}